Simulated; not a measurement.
{"property": "capture of carriers at a defect's level", "host": "zircon, ZrSiO₄", "formula": "ZrSiO4", "space_group": "I4_1/amd", "defect": "an interstitial H", "symbol": "H_i", "level": "(+1/0)", "series": ["Capture at the levels of H_i in zircon, ZrSiO₄", "Capture at the (+1/0) level of H_i in zircon, ZrSiO₄, alone and with a neighbouring defect", "Capture at the (+1/0) level of interstitials in zircon, ZrSiO₄", "Capture at the (+1/0) level of interstitial H, in several hosts"], "method": "Every value is calculated by DFT, and not measured, in our plane-wave PAW DFT code. Each is under its method's name: the screened hybrid HSE06; DD-r²SCAN, which is r²SCAN with a share of 1/ε∞ = 0.257 of unscreened exact exchange; the middle-range hybrid HISS; or plain r²SCAN, whose gap is too narrow. The cell has 180 sites, on r²SCAN's lattice, with one mean-value k-point and smooth cutoffs centred on 510 eV (HSE06 and HISS) and 540 eV (DD-r²SCAN and r²SCAN). Each charge's start came from a search of many sites, shapes and spins in r²SCAN and HSE06, on an earlier build. HSE06 relaxed those starts. To find two states that a downhill path joins, one charge's structure is then given the other charge and relaxed. Each method relaxed both states at those spins, and followed each along the line through the minima, with closed shells kept unpolarised. Lower electronic states were searched for at both minima's structures, and not at the other points. The points take a looser SCF tolerance than the default, which moved a test's energy by under 0.2 meV. Where the carrier leaves its orbital on the defect, the difference of the two curves is extended as a straight line. Levels have Kumagai and Oba's correction (Phys. Rev. B 89, 195205), and count from that method's own band edges. The ions beyond the cell are added, as a second vibration that a point charge displaces, to the relaxation energies, Huang–Rhys factors, light, barriers and cross-sections. Cross-sections follow Alkauskas, Yan and Van de Walle (Phys. Rev. B 90, 075202), on each method's anharmonic curves. All take HSE06's electron–phonon coupling with the bands within 26 meV of the edge, uncorrected for the cell's charge, and a point charge's Sommerfeld factor at HSE06's harmonic mean mass. That analysis is by our own code. There is no spin–orbit coupling, dispersion term, vibrational entropy or narrowing of the gap by vibrations.", "lab_check": {"result": "This kind missed most of the marks that were set before it was compared with measurements. Only its levels passed. The figures are HSE06's, mostly for Si, Ge and GaN, and no gate oxide or silicon nitride was checked.", "levels": "Passed in HSE06 and DD-r²SCAN, and missed in the other two. 55 of 57 were found, and missed by 0.13 eV on average (10% of the gap), and by up to 0.67. DD-r²SCAN's missed by 0.13, HISS's by 0.18 and r²SCAN's by 0.28. Differences within a host missed by 0.14 eV, which is 90% of their mean size, though those over 0.2 eV had the right sign in 93% of pairs. The only three in oxides (Ga₂O₃ and ZnO) were all about 0.4 eV too shallow (34 to 71% of their depth). HSE06's gaps of GaN and AlN are 8% too narrow, and the other hybrids' 5 to 16% too wide. Oxides' gaps may be further off.", "relaxation_energies": "Missed. 20 were too large by 0.17 eV on average (53% of the measured mean), as an offset and not a factor, and the other hybrids' were larger still. In GaN about 0.07 eV of that comes from how the measured ones are defined. Changes within a host were good to 28%, and those over 0.1 eV had the right sign in 96% of pairs. Ten phonon energies were 37% too low, largely as they leave out the ions beyond the cell.", "light": "Missed. All 16 energies were too low, by 0.45 eV on average (17%; DD-r²SCAN's missed by 12% and HISS's by 11%) and by up to 1.3 in ZnO, though changes over 0.2 eV within a host all had the right sign. Ten widths in GaN were within 11% on average, but their order was unreliable.", "cross_sections": "Missed badly. 30 of 44 got a value. The 16 that release under three times their relaxation energy were off by a median factor of 10, and by up to 10⁵. The other 14 were off by a median factor of about 6,000, and by up to 10¹⁰ or more, nearly all too low, as were all 7 at attractive centres.", "barriers": "Missed. The cross-sections' own had a value for only 11, which missed by 0.02 eV on average, or as much as their size. Of the 16 classical barriers on the curves, 8 were under 0.1 eV, and the rest were 0.12 to 2.3 eV. So a high barrier or a small cross-section here doesn't show that the real capture is slow."}, "known_error": "A random sample, of 69 levels of 25 defects, was repeated in HSE06 in a cell about twice as large, at one k-point. In gaps over 2 eV the levels moved by 0.3% of the gap on average, the relaxation energies by 1.5% of their mean and the barriers by 5% of theirs. In narrower gaps those were 1.3%, 7% and 27%, the last mostly in a few cases. Cross-sections typically moved under twofold, but at worst by over 10⁵ (in Ge). By the later, fuller set of those repeats, about one in nine distances between the minima, and one in seven Huang–Rhys factors, moved by 10% or more. Searching 26 crossings in all coordinates changed their barriers by about 20% of their mean, and lowered 5 by over 0.1 eV. In a small cell, VASP's HSE06 repeated 172 sums of the two relaxation energies to 0.3% of their mean in the wider gaps, and to 0.5% in the narrower. In one more it ended in another electronic state, and was 55% higher. A barrier that rests on an extended curve is rough. Searching 61 defects again, with three times the random moves, found a lower state at 7 of their 183 stable charges (4%).", "definitions": "Q is the mass-weighted distance along the straight line from the higher charge's minimum (x = 0) to the lower's (x = 1). A charge's relaxation energy is its energy at the other's structure above its own minimum. Its phonon energy is from the cell's curvature along Q about that minimum, and its Huang–Rhys factor counts the phonons in its relaxation. A barrier on the curves is the least classical energy at which the two states meet, with the carrier at its band's edge. Tunnelling or a crossing off the line can make a real activation energy far lower, and a repulsive centre's field adds to it. Marcus's is (released − λ)²/4λ, for the mean relaxation energy λ, where the two are within twofold. A capture is inverted if it releases more than the final charge's relaxation energy. Light's energies are vertical ones, between the level and that band's edge. They're given where they lie in the gap and both charges keep the carrier on the defect, and don't show that it glows. A width is at half height, for a Gaussian. It takes one vibration along the line for all those in the cell, and so is narrower than they would give wherever soft and stiff ones both take part. A cross-section is for direct capture by many phonons alone, into one final structure, and is the coefficient over √(3kT/m), with the density-of-states mass. It leaves out capture through excited or hydrogen-like states, other vibrations, Auger capture and light, so a real one can be far larger. The carrier is taken to be in its band, though many oxides trap holes by themselves. A host's atom between the sites, with an empty site beside it, has sometimes just swung aside by about 1 Å, with its bonds whole. A small v is a vacancy.", "band_gap_eV": {"HSE06": 6.46, "DD-r²SCAN": 7.68, "HISS": 7.42, "r²SCAN": 5.24}, "level_above_valence_band_eV": {"HSE06": 5.82, "DD-r²SCAN": 6.43, "HISS": 6.38, "r²SCAN": 5.03}, "distance_between_the_minima_u½Å": {"HSE06": 1.37, "DD-r²SCAN": 1.42, "HISS": 1.41, "r²SCAN": 1.07}, "longest_move_of_an_atom_Å": {"HSE06": 0.1, "DD-r²SCAN": 0.1, "HISS": 0.1, "r²SCAN": 0.07}, "part_of_each_relaxation_energy_from_ions_beyond_the_cell_eV": 0.29, "states": [{"charge": 1, "net_spin_μB": 0, "structure_in_HSE06": "One H lies between the sites, with 1 O at 0.99 Å.", "relaxation_energy_eV": {"HSE06": 0.9, "DD-r²SCAN": 0.97, "HISS": 0.99, "r²SCAN": 0.62}, "phonon_energy_meV": {"HSE06": 53, "DD-r²SCAN": 54, "HISS": 55, "r²SCAN": 50}, "Huang_Rhys_factor": {"HSE06": 15.0, "DD-r²SCAN": 16.0, "HISS": 16.0, "r²SCAN": 9.7}}, {"charge": 0, "net_spin_μB": 1, "structure_in_HSE06": "One H lies between the sites, with 1 O at 0.98 Å.", "relaxation_is_a_rough_one_from_an_extended_curve_in": "HSE06 and r²SCAN", "relaxation_energy_eV": {"HSE06": 0.78, "DD-r²SCAN": 0.92, "HISS": 0.96, "r²SCAN": 0.52}, "phonon_energy_meV": {"HSE06": 50, "DD-r²SCAN": 52, "HISS": 53, "r²SCAN": 33}, "Huang_Rhys_factor": {"HSE06": 13.0, "DD-r²SCAN": 15.0, "HISS": 16.0, "r²SCAN": 10.0}}], "electron_capture": {"reaction": "H_i(+1) + e⁻ → H_i(0)", "centre": "attractive", "energy_released_eV": {"HSE06": 0.64, "DD-r²SCAN": 1.25, "HISS": 1.04, "r²SCAN": 0.21}, "barrier_rests_on_an_extended_curve_in": "HSE06, DD-r²SCAN, HISS and r²SCAN", "barrier_on_the_curves_eV": {"HSE06": 0.01, "DD-r²SCAN": 0.04, "HISS": 0.0, "r²SCAN": 0.05}, "Marcus's_barrier_eV": {"HSE06": 0.01, "DD-r²SCAN": 0.03, "HISS": 0.0, "r²SCAN": 0.06}, "emitted_light_eV": {"DD-r²SCAN": 0.33, "HISS": 0.08}, "absorbed_light_that_frees_the_carrier_eV": {"HSE06": 1.54, "DD-r²SCAN": 2.22, "HISS": 2.03, "r²SCAN": 0.83}, "doubts_on_the_cross_section": "A value over 9.9e-15 cm² passes what s-wave scattering allows at 300 K, so it only shows that the capture is very fast.", "direct_multiphonon_cross_section_at_300_K_cm²": {"HSE06": 6.4e-14, "DD-r²SCAN": 4.1e-14, "HISS": 7.5e-14, "r²SCAN": 1.1e-14}, "its_range_among_the_hybrids_in_decades": 0.3, "in_HSE06": {"coupling_eV_per_u½Å": 0.018, "coupling_taken_at": "H_i(0)", "Sommerfeld_factor_at_300_K": 23.0, "coefficient_at_300_K_cm³_per_s": 3.6e-07, "cross_section_cm²": {"150 K": 1.4e-13, "450 K": 3.9e-14}, "its_activation_energy_near_300_K_eV": -0.03}}, "hole_capture": {"reaction": "H_i(0) + h⁺ → H_i(+1)", "centre": "neutral", "energy_released_eV": {"HSE06": 5.82, "DD-r²SCAN": 6.43, "HISS": 6.38, "r²SCAN": 5.03}, "barrier_on_the_curves_eV": {"HSE06": "over 2.5", "DD-r²SCAN": "over 2.5", "HISS": "over 2.5", "r²SCAN": "over 2.5"}, "Marcus's_barrier_eV": {"HSE06": "over 2.5", "DD-r²SCAN": "over 2.5", "HISS": "over 2.5", "r²SCAN": "over 2.5"}, "emitted_light_eV": {"HSE06": 4.91, "DD-r²SCAN": 5.46, "HISS": 5.39, "r²SCAN": 4.41}, "its_width_at_0_K_eV": {"HSE06": 0.58, "DD-r²SCAN": 0.59, "HISS": 0.6, "r²SCAN": 0.54}, "absorbed_light_that_frees_the_carrier_eV": {"DD-r²SCAN": 7.35, "HISS": 7.34}, "doubts_on_the_cross_section": "In HSE06 the capture releases over three times its relaxation energy, where one vibration gives far too little, and other routes usually take over.", "direct_multiphonon_cross_section_at_300_K_cm²": {"HSE06": "under 1e-24", "DD-r²SCAN": "under 1e-24", "HISS": "under 1e-24", "r²SCAN": "under 1e-24"}, "in_HSE06": {"coupling_eV_per_u½Å": 0.011, "coupling_taken_at": "H_i(0)", "Sommerfeld_factor_at_300_K": 1.0}}, "agreement_between_methods": {"the_level_lies": {"in the gap's upper half": "HSE06, DD-r²SCAN, HISS and r²SCAN"}, "the_lower_barrier_on_the_curves_is": {"the electron's": "HSE06, DD-r²SCAN, HISS and r²SCAN"}, "the_electron's_capture_is": {"not inverted": "HSE06 and r²SCAN", "inverted": "DD-r²SCAN and HISS"}, "the_hole's_capture_is": {"inverted": "HSE06, DD-r²SCAN, HISS and r²SCAN"}, "range_of_λ_among_the_hybrids_as_percent_of_its_mean": 15}, "atoms_in_HSE06": {"orbital_that_takes_the_carrier": "By Löwdin's projections at x = 0.5 and one k-point, which can make like atoms differ, it has 77% on Zr1 (mostly d), and 4% on the half of the atoms that is furthest from the defect.", "bonds_and_near_distances_that_change_most_Å_from_+1_to_0": ["Zr1–O8 2.048 → 2.158", "Zr4–O7 2.285 → 2.194", "Zr3–O4 2.294 → 2.206", "O8–Zr6 2.277 → 2.189", "Zr1–O7 2.112 → 2.198", "Zr1–O4 2.145 → 2.221"], "columns": "atom | place at x = 0, in Å from the defect's middle | move to x = 1, in Å | moments at x = 0 and 1, in μB | Bader charges likewise", "nearest_atoms": ["H1 | 0.00 0.00 0.00 | 0.01 0.01 0.01 | 0.00 0.01 | 0.64 0.64", "O1 | -0.98 0.13 -0.08 | 0.02 0.05 0.00 | 0.00 0.02 | -1.46 -1.47", "O2 | 1.87 0.14 0.41 | 0.03 0.01 0.01 | 0.00 0.00 | -1.54 -1.54", "Si1 | -1.27 1.48 0.93 | 0.01 0.02 0.00 | 0.00 0.00 | 3.30 3.30", "O3 | 0.80 1.39 -1.72 | 0.01 0.00 0.00 | 0.00 0.00 | -1.53 -1.53", "O4 | 0.79 -1.97 -1.05 | 0.09 0.01 0.02 | 0.00 0.03 | -1.53 -1.55", "O5 | -0.07 -2.01 1.28 | 0.02 0.02 0.04 | 0.00 0.01 | -1.53 -1.54", "O6 | -0.06 1.47 1.99 | 0.00 0.01 0.01 | 0.00 0.00 | -1.54 -1.54", "Si2 | 2.02 1.38 -0.64 | 0.01 0.00 0.00 | 0.00 0.00 | 3.30 3.30", "Zr1 | -1.31 -2.10 -0.64 | 0.00 0.05 0.00 | 0.00 0.74 | 2.80 2.29", "Zr2 | -1.28 1.40 -2.21 | 0.00 -0.02 0.01 | 0.00 0.01 | 2.81 2.81", "Zr3 | 2.04 -1.99 0.87 | -0.01 0.00 -0.02 | 0.00 0.01 | 2.81 2.81", "O7 | -3.38 -1.96 -1.05 | -0.09 -0.03 0.02 | 0.00 0.03 | -1.52 -1.55", "O8 | -1.29 -4.11 -0.22 | -0.03 -0.06 -0.01 | 0.00 0.03 | -1.51 -1.54", "Zr4 | -4.61 -1.96 0.87 | 0.02 -0.01 -0.02 | 0.00 0.01 | 2.82 2.81", "Zr5 | 5.34 -1.96 -0.63 | 0.01 0.00 0.00 | 0.00 0.00 | 2.82 2.81", "Zr6 | -1.28 -5.32 -2.15 | 0.00 0.04 0.03 | 0.00 0.01 | 2.82 2.81"]}, "curves_in_HSE06": {"columns": "x | Q in u½Å | the cell's energy in eV above its own minimum, of H_i(+1) | of H_i(0). Brackets mark a point that the curve leaves out, as one charge's electrons are changing their state there or before it, and a dash one that wasn't obtained.", "points": ["-1.95 | -2.67 | 2.611 | –", "-1.45 | -1.98 | 1.410 | –", "-0.96 | -1.32 | 0.608 | –", "-0.47 | -0.65 | 0.145 | (0.622)", "0.00 | 0.00 | 0.000 | (0.440)", "0.25 | 0.34 | 0.039 | 0.285", "0.50 | 0.68 | 0.155 | 0.134", "0.75 | 1.03 | 0.346 | 0.034", "1.00 | 1.37 | 0.610 | 0.000", "1.51 | 2.06 | 1.361 | 0.145", "2.03 | 2.78 | 2.435 | 0.600", "2.58 | 3.52 | 3.859 | 1.398", "3.15 | 4.31 | 5.696 | 2.598"]}, "host_crystal": {"primitive_cell_Å": ["3.3114 3.3114 2.9940", "-3.3114 -3.3114 2.9940", "3.3114 -3.3114 -2.9940"], "supercell_matrix": [[-3, -2, -2], [2, 0, -1], [0, -1, 2]], "nearest_image_Å": 13.8, "means_over_directions_in_r²SCAN": {"optical_permittivity": 3.89, "static_permittivity": 12.4, "mean_longitudinal_optical_phonon_meV": 97}, "masses_of_one_band_and_valley_in_HSE06": {"electron": {"density_of_states": 4.3, "harmonic_mean": 3.1}, "hole": {"density_of_states": 3.8, "harmonic_mean": 2.2}}}, "notes_on_the_results": {"notes_with_values_in_HSE06_unless_they_name_another_method": ["H_i(0) is never the lowest charge (a negative U), by at least 1.08 eV: +1 and -1 are equal at 4.73 eV from the valence band's edge."]}, "run_times": ["HSE06 relaxation and search for lower electronic states in our DFT code, 3 runs (181 atoms): 25 to 28 s each on one H100.", "HSE06 in our DFT code: both charges' relaxations, the points of both curves, and the searches for lower electronic states (181 atoms): 198 s on one H100.", "HSE06 relaxation of the perfect supercell, and band edges in the primitive cell, in our DFT code (180 atoms): 14 s on one H100.", "HSE06 electron–phonon couplings with the band edges in our DFT code (181 atoms): 226 s on one H100.", "DD-r²SCAN in our DFT code: both charges' relaxations, the points of both curves, and the searches for lower electronic states (181 atoms): 268 s on one H100.", "DD-r²SCAN relaxation of the perfect supercell, and band edges in the primitive cell, in our DFT code (180 atoms): 16 s on one H100.", "HISS in our DFT code: both charges' relaxations, the points of both curves, and the searches for lower electronic states (181 atoms): 329 s on one H100.", "HISS relaxation of the perfect supercell, and band edges in the primitive cell, in our DFT code (180 atoms): 27 s on one H100.", "r²SCAN in our DFT code: both charges' relaxations, the points of both curves, and the searches for lower electronic states (181 atoms): 914 s on 32 vCPUs (AMD EPYC 9755).", "r²SCAN relaxation of the perfect supercell, and band edges in the primitive cell, in our DFT code (180 atoms): 18 s on 32 vCPUs (AMD EPYC)."]}